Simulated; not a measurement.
{"formula": "MgCd2O3", "space_group": "Cmc2_1", "property": "second-order optical susceptibility", "method": {"name": "r²SCAN perturbation theory to third order, for the electrons at low frequency with the ions held", "program": "The DFT code, with our own scripts for the figures over directions", "known_error": "In our tests on CdTe, ZnGeP₂, GaAs and ZnO, whose gaps in r²SCAN are under 1.5 eV, the largest entries were 1.2, 1.2, 1.35 and 3.2 times those measured with infrared light (ZnO's by Zu et al., arXiv:2304.14532), and a smaller entry was far rougher."}, "notes": ["The response has local fields but no excitons, and keeps r²SCAN's own gap, which is about 1.3 eV on its k-mesh, though a mesh can miss the band edges.", "d is half of χ⁽²⁾, in Voigt's notation with x, y and z along a, b and c. Symmetry, and Kleinman's at low frequency, gives the entries that aren't listed, and all change sign in the inverted crystal.", "A powder's d is Kurtz and Perry's root mean square over orientations, which ignores phase matching. The largest d is a size, without its sign.", "The remaining notes are on the crystal's structure and ground state.", "The gap of an oxide of Zn, Cd, In or tetravalent Sn in r²SCAN is often half the real one."], "structure": {"cell": {"a": 10.557, "b": 6.084, "c": 5.445}, "sites": [["Mg", "4a", 0, 0.1609, 0], ["Cd", "8b", 0.1628, 0.3277, 0.4904], ["O", "4a", 0, 0.1365, 0.3602], ["O", "8b", 0.1534, 0.3209, 0.9004]], "relaxed_in": "r²SCAN", "starting_structure": "a calculated one from the Alexandria database"}, "values": {"powder_d_pm_per_V": 10.2, "largest_d_with_pump_and_harmonic_polarised_alike_pm_per_V": 24.6, "light_polarised_for_that_d": "along c", "d_pm_per_V": {"d33": -24.6, "d31": 6.4, "d32": 4.33}, "refractive_indices_for_light_polarised": {"along a": 2.06, "along b": 2.065, "along c": 2.08}, "miller_ratio_pm_per_V": 0.291}, "ground_state": {"method": "r²SCAN", "program": "dft", "energy_above_hull_meV_per_atom": 85, "magnetic_order": "none"}, "notes_on_the_results": {"notes": ["Miller's ratio is the powder's d over the cube of the mean linear susceptibility. The run bounds its own numerical error at 0.01 pm/V in an entry of d."]}, "run_times": {"this_property": ["r²SCAN DFPT Raman tensors and χ⁽²⁾ with their ground state (12 atoms, 80 k-points, 252-point k-mesh for the density and further k-points of its own for the field's response): 6.5 min on 16 vCPUs (AMD EPYC)."]}}